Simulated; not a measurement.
{"material": "amorphous SiO₂/largely crystalline HfO₂ with an oxide layer of 75% Ba and 25% La", "family": "dipole layers between amorphous silica and largely crystalline hafnia", "design": {"dopant": "Ba", "codopant": "La", "share": 25}, "added_cations_1e14_per_cm2": {"Ba": 5.44, "La": 1.81}, "method": "Learned potentials made this structure. NEP89 quenched the two films, and PET-MAD relaxed them, and then, with every mass set to 25 u, melted the middle of the stack at 5000 K, held it at 3200 K for 4.5 ps, cooled it to 1400 K in 9 ps and then to 100 K, and relaxed it. r²SCAN at 500 eV (PAW, Γ point, dipole correction) then relaxed it for up to 12 steps, towards 0.12 eV/Å. Atoms tagged 0 stayed where the potentials put them, and those tagged 2 moved as one body. The undoped stacks' and crystalline oxides' values were calculated beforehand in the DFT code, with the same PAW files. A threshold shift is the vacuum step of a blank, which is the same stack with a layer of HfO₂, less this stack's.", "check_against_measurements": "This method missed its check: for six elements, differences between mean shifts were 0.32 V off, where 0.25 was allowed and predicting no change gives 0.44. That supports a large change's direction, and not its size. The other quantities are unchecked. No measured shift was compared for Ba.", "limits": "There is no silicon channel, gate metal or fixed charge, and the layer was put at the interface by hand. The potentials have no explicit long-range electrostatics. PET-MAD's energies favour large dipoles more than r²SCAN's do, so it probably exaggerates differences between layers. The slab's free faces can set its gap. The melt's height is fixed by an assumed volume for each oxide, which the added thickness mostly repeats.", "note": "This is one small glass. Its step scatters from glass to glass by 0.6 to 1.2 V, depending on the layer, so only the mean of many is a prediction. A state's shares are as the DFT code divides it among the atoms, and another division would give other shares.", "zero_of_the_shifts": "The blank only adds HfO₂ to HfO₂, which should shift nothing, yet its vacuum step lies 0.26 ± 0.05 V from that of the stack with no layer, for an unknown cause. So the zero of these shifts is unsure by about that much, and those from the blank were mostly more negative than the measured ones.", "threshold_shift_of_all_cells_V": {"mean": -1.266, "standard_error": 0.076, "cells": 128, "mean_from_the_stack_with_no_layer": -1.001}, "r2SCAN": {"vacuum_step_hafnia_less_silica_eV": 0.444, "slab_gap_eV": 2.551, "highest_filled_state_shares": {"O": 0.95, "Si": 0.0, "Hf": 0.04, "Ba": 0.0, "La": 0.0}, "lowest_empty_state_shares": {"O": 0.49, "Si": 0.49, "Hf": 0.0, "Ba": 0.02, "La": 0.0}, "threshold_shift_V": -0.991, "largest_force_left_eV_per_angstrom": 0.119, "dopants": {"Ba": {"effective_coordination_number": 4.83, "oxygen_bond_angstrom": 2.653, "share_of_its_oxygens_on_Si": 0.54, "share_of_its_oxygens_on_Hf": 0.46}, "La": {"effective_coordination_number": 6.37, "oxygen_bond_angstrom": 2.471, "share_of_its_oxygens_on_Si": 0.31, "share_of_its_oxygens_on_Hf": 0.77}}, "Si_O_Si_bridges": 42, "oxygens_on_one_Si": 11, "O_O_bonds": 0}, "structure_from_the_learned_potentials": {"cell_angstrom": [10.5, 10.5, 30.0], "elements": "O O Si Si O O O O O Si O O O Si Si Si O O Si O Si O O Si O Si O Si O O O O O O O Si Si O Si O Si Si Si O O O Si Si O Si O O O O Si O O Si O O O O O O Si O O O O O Si O Hf O O O O Hf Hf Hf O O O O O Hf O Hf O Hf O O O O Hf Hf O O Hf O O O Hf Hf Hf O O O O Hf O O Hf O O Hf Hf O O O O O O O O Hf O Hf O O O O Hf O O O Hf Hf O Hf O O Hf O Ba O Ba O Ba Ba O La La O O O O Ba Ba O O", "tags": "01011100010100111110101100111011011000000010000101000001101110110101001122121222111121212111222212121112122211222112112212211112111212212221121211111111111111111", "positions_angstrom": [[4.548, 9.423, 6.404], [9.568, 4.839, 12.141], [1.286, 8.733, 9.013], [0.711, 1.01, 10.101], [1.53, 9.737, 15.791], [3.955, 2.196, 11.042], [8.358, 1.677, 8.574], [8.595, 7.397, 7.867], [8.01, 4.345, 7.679], [4.285, 5.277, 10.036], [7.079, 8.586, 5.914], [3.053, 8.159, 14.284], [4.397, 6.359, 8.791], [4.321, 5.8, 7.294], [5.63, 6.27, 12.644], [5.739, 1.006, 13.831], [8.688, 6.702, 10.327], [9.761, 0.926, 10.771], [8.809, 6.17, 11.899], [0.946, 1.65, 8.556], [9.564, 6.4, 8.986], [2.76, 8.645, 8.325], [6.032, 1.43, 9.839], [4.133, 3.746, 13.995], [8.089, 6.135, 5.688], [7.242, 4.876, 6.335], [9.326, 9.383, 14.404], [4.737, 2.44, 9.678], [6.795, 0.679, 12.694], [6.336, 0.711, 5.432], [7.19, 6.026, 12.304], [4.777, 6.14, 11.282], [6.229, 2.314, 7.472], [0.527, 7.451, 14.902], [3.672, 3.816, 15.491], [0.662, 1.818, 6.945], [0.393, 9.435, 6.338], [3.767, 2.085, 8.406], [6.037, 2.273, 5.874], [2.039, 2.406, 6.37], [8.977, 3.139, 8.143], [6.831, 1.205, 8.472], [4.579, 8.714, 14.29], [0.237, 0.528, 6.039], [6.647, 10.227, 7.851], [4.456, 2.57, 5.733], [3.451, 2.866, 6.989], [1.915, 8.205, 15.475], [1.895, 8.942, 5.896], [2.69, 3.166, 11.382], [9.952, 2.892, 6.86], [6.951, 3.549, 5.362], [3.434, 4.455, 7.271], [9.718, 8.455, 5.745], [8.378, 7.651, 6.28], [5.274, 3.995, 9.676], [1.445, 2.163, 11.085], [3.227, 8.516, 6.751], [4.587, 10.306, 13.879], [2.873, 4.51, 10.427], [3.917, 1.342, 18.488], [3.613, 6.975, 6.424], [5.103, 2.5, 13.562], [5.068, 5.118, 13.659], [6.135, 9.835, 6.354], [9.864, 4.711, 8.956], [0.512, 7.299, 9.19], [9.468, 7.528, 12.574], [0.296, 9.447, 7.951], [5.799, 5.492, 6.728], [9.521, 7.785, 14.225], [1.346, 9.936, 10.159], [1.474, 0.214, 23.108], [5.309, 8.968, 22.629], [1.301, 7.286, 20.916], [0.105, 0.217, 24.581], [3.983, 5.834, 18.531], [9.311, 1.963, 24.208], [1.473, 7.214, 23.107], [9.311, 8.962, 24.211], [6.409, 7.237, 20.977], [8.846, 2.45, 14.28], [3.928, 0.202, 20.798], [1.155, 5.762, 18.747], [5.354, 7.216, 24.587], [7.778, 7.334, 19.319], [8.166, 0.213, 24.636], [5.005, 5.498, 20.356], [2.586, 1.964, 22.824], [0.126, 5.577, 20.459], [6.39, 1.892, 18.968], [7.789, 0.288, 17.389], [0.106, 7.216, 24.582], [8.165, 3.714, 24.635], [4.058, 8.962, 24.212], [6.722, 7.214, 23.113], [6.43, 9.018, 19.036], [0.058, 5.469, 22.624], [2.512, 0.118, 19.308], [7.834, 1.964, 22.825], [6.47, 0.227, 21.004], [9.281, 7.199, 20.661], [7.56, 3.71, 19.101], [1.473, 3.714, 23.107], [5.035, 8.912, 20.539], [8.165, 7.213, 24.638], [5.354, 0.215, 24.586], [7.834, 5.465, 22.824], [8.961, 9.122, 19.089], [5.019, 1.963, 20.455], [7.836, 8.963, 22.825], [5.354, 3.715, 24.587], [4.058, 5.463, 24.213], [8.908, 2.19, 19.419], [0.899, 3.716, 20.937], [4.059, 1.962, 24.214], [7.838, 0.346, 19.507], [6.523, 5.548, 18.966], [0.059, 8.968, 22.624], [5.308, 5.468, 22.63], [3.888, 7.233, 20.602], [0.105, 3.715, 24.579], [2.913, 3.714, 24.635], [7.783, 3.637, 17.029], [1.208, 1.614, 18.882], [0.082, 1.87, 20.489], [4.027, 3.687, 20.276], [6.723, 0.213, 23.114], [6.53, 3.69, 20.927], [9.324, 0.222, 20.89], [8.273, 7.128, 17.462], [2.914, 0.213, 24.636], [2.578, 7.245, 18.861], [0.058, 1.968, 22.622], [2.587, 8.964, 22.821], [1.302, 0.156, 21.008], [9.31, 5.463, 24.209], [6.722, 3.714, 23.113], [5.307, 1.969, 22.629], [8.184, 1.934, 16.036], [1.135, 9.047, 18.872], [2.912, 7.213, 24.634], [10.41, 8.946, 20.541], [2.586, 5.464, 22.823], [9.872, 5.436, 16.598], [5.435, 7.775, 13.222], [5.991, 6.112, 16.384], [2.823, 3.592, 12.943], [0.627, 1.138, 14.15], [8.023, 2.94, 12.024], [5.241, 8.555, 15.741], [9.854, 9.527, 16.913], [5.403, 10.38, 17.222], [10.019, 1.243, 16.357], [8.514, 6.735, 14.855], [2.331, 7.376, 16.789], [6.356, 1.119, 15.339], [8.179, 9.542, 11.523], [2.728, 3.615, 17.921], [3.785, 9.05, 18.746], [9.097, 4.938, 19.356]]}, "structure_after_r2SCAN": {"cell_angstrom": [10.5, 10.5, 30.0], "elements": "O O Si Si O O O O O Si O O O Si Si Si O O Si O Si O O Si O Si O Si O O O O O O O Si Si O Si O Si Si Si O O O Si Si O Si O O O O Si O O Si O O O O O O Si O O O O O Si O Hf O O O O Hf Hf Hf O O O O O Hf O Hf O Hf O O O O Hf Hf O O Hf O O O Hf Hf Hf O O O O Hf O O Hf O O Hf Hf O O O O O O O O Hf O Hf O O O O Hf O O O Hf Hf O Hf O O Hf O Ba O Ba O Ba Ba O La La O O O O Ba Ba O O", "tags": "01011100010100111110101100111011011000000010000101000001101110110101001122121222111121212111222212121112122211222112112212211112111212212221121211111111111111111", "positions_angstrom": [[4.548, 9.423, 6.404], [9.557, 4.39, 11.709], [1.286, 8.733, 9.013], [0.695, 0.985, 10.103], [1.633, 9.28, 15.666], [3.969, 2.186, 11.037], [8.358, 1.677, 8.574], [8.595, 7.397, 7.867], [8.01, 4.345, 7.679], [4.298, 5.269, 10.05], [7.079, 8.586, 5.914], [3.272, 7.609, 14.405], [4.397, 6.359, 8.791], [4.321, 5.8, 7.294], [5.76, 5.929, 12.645], [5.773, 0.6, 13.929], [8.718, 6.612, 10.308], [9.758, 0.811, 10.772], [8.886, 5.792, 11.751], [0.946, 1.65, 8.556], [9.587, 6.387, 8.95], [2.76, 8.645, 8.325], [6.03, 1.441, 9.832], [4.198, 3.409, 14.002], [8.089, 6.135, 5.688], [7.242, 4.876, 6.335], [9.398, 8.787, 14.421], [4.736, 2.44, 9.674], [6.774, 0.293, 12.732], [6.336, 0.711, 5.432], [7.294, 5.65, 12.234], [4.868, 6.083, 11.3], [6.229, 2.314, 7.472], [0.713, 6.927, 14.89], [3.823, 3.582, 15.511], [0.662, 1.818, 6.945], [0.393, 9.435, 6.338], [3.767, 2.085, 8.406], [6.037, 2.273, 5.874], [2.039, 2.406, 6.37], [8.977, 3.139, 8.143], [6.831, 1.205, 8.472], [4.762, 8.249, 14.476], [0.237, 0.528, 6.039], [6.647, 10.227, 7.851], [4.456, 2.57, 5.733], [3.451, 2.866, 6.989], [2.052, 7.734, 15.503], [1.895, 8.942, 5.896], [2.686, 3.12, 11.407], [9.952, 2.892, 6.86], [6.951, 3.549, 5.362], [3.434, 4.455, 7.271], [9.718, 8.455, 5.745], [8.378, 7.651, 6.28], [5.263, 3.99, 9.633], [1.458, 2.117, 11.063], [3.227, 8.516, 6.751], [4.697, 9.844, 14.081], [2.897, 4.502, 10.498], [4.18, 1.003, 18.51], [3.613, 6.975, 6.424], [4.994, 2.024, 13.626], [5.238, 4.639, 13.494], [6.135, 9.835, 6.354], [9.933, 4.743, 8.82], [0.512, 7.299, 9.19], [9.649, 6.968, 12.608], [0.296, 9.447, 7.951], [5.799, 5.492, 6.728], [9.686, 7.193, 14.258], [1.374, 9.923, 10.155], [1.759, -0.088, 23.174], [5.594, 8.666, 22.695], [1.578, 6.982, 20.953], [0.391, -0.084, 24.647], [4.232, 5.533, 18.635], [9.596, 1.662, 24.275], [1.758, 6.912, 23.173], [9.596, 8.66, 24.277], [6.705, 6.917, 21.02], [8.961, 1.958, 14.249], [4.213, -0.099, 20.854], [1.435, 5.4, 18.858], [5.639, 6.915, 24.653], [8.07, 7.007, 19.372], [8.451, -0.088, 24.703], [5.299, 5.199, 20.416], [2.871, 1.662, 22.891], [0.384, 5.264, 20.547], [6.662, 1.587, 19.021], [8.019, -0.053, 17.42], [0.392, 6.915, 24.648], [8.451, 3.413, 24.702], [4.343, 8.661, 24.278], [7.008, 6.912, 23.179], [6.695, 8.688, 19.094], [0.344, 5.168, 22.69], [2.775, -0.184, 19.376], [8.119, 1.662, 22.891], [6.759, -0.075, 21.06], [9.553, 6.903, 20.723], [7.829, 3.399, 19.145], [1.758, 3.412, 23.174], [5.308, 8.593, 20.612], [8.45, 6.911, 24.704], [5.639, -0.086, 24.652], [8.12, 5.163, 22.89], [9.206, 8.823, 19.176], [5.313, 1.651, 20.541], [8.121, 8.662, 22.891], [5.64, 3.414, 24.653], [4.343, 5.162, 24.279], [9.184, 1.906, 19.493], [1.165, 3.412, 21.007], [4.344, 1.661, 24.28], [8.117, 0.06, 19.572], [6.804, 5.244, 18.969], [0.344, 8.667, 22.691], [5.593, 5.167, 22.696], [4.168, 6.921, 20.706], [0.391, 3.414, 24.646], [3.198, 3.413, 24.702], [8.084, 3.296, 17.058], [1.482, 1.325, 18.949], [0.361, 1.573, 20.56], [4.33, 3.374, 20.348], [7.008, -0.089, 23.18], [6.828, 3.401, 20.973], [9.598, -0.069, 20.949], [8.687, 6.867, 17.499], [3.199, -0.088, 24.702], [2.823, 6.923, 18.979], [0.344, 1.667, 22.689], [2.872, 8.663, 22.887], [1.581, -0.141, 21.072], [9.595, 5.162, 24.276], [7.007, 3.413, 23.179], [5.592, 1.668, 22.695], [8.387, 1.558, 16.075], [1.382, 8.763, 18.932], [3.198, 6.912, 24.701], [10.678, 8.657, 20.609], [2.871, 5.163, 22.889], [10.274, 5.039, 16.777], [5.677, 7.345, 13.425], [6.475, 5.711, 16.33], [2.848, 3.416, 12.994], [0.798, 0.76, 14.164], [7.882, 2.648, 12.172], [5.438, 8.111, 15.916], [10.045, 9.098, 16.972], [5.638, 10.016, 17.322], [10.223, 0.864, 16.336], [8.724, 6.089, 14.88], [2.365, 7.007, 16.898], [6.494, 0.808, 15.38], [8.462, 9.253, 11.859], [3.039, 3.313, 18.02], [4.025, 8.72, 18.831], [9.353, 4.66, 19.41]]}, "run_times": ["melt and quench of 2 cells with the learned potential PET-MAD, 64 runs (161 atoms): 2,527 to 5,559 s each on 4 vCPUs (AMD EPYC, Intel Xeon).", "r²SCAN relaxation, 128 runs (161 atoms): 138 to 1,475 s each on 16 vCPUs (AMD EPYC, Intel Xeon).", "HSE06 single point, 4 runs (161 atoms): 414 to 770 s each on 16 vCPUs (AMD EPYC, Intel Xeon)."]}